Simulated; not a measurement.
{"formula": "BiInSe3", "space_group": "R3m", "property": "point defect", "of": {"defect": "Bi on In's site"}, "method": {"name": "r²SCAN+rVV10 supercell at one k-point, searched from several starting structures in PBEsol, corrected for its size, and set against HSE06's band edges", "program": "VASP 6.6.1, with our DFT code for the band edges and the permittivity, and pydefect 0.10.1 for the correction", "known_error": "This sort of defect wasn't checked systematically, but donors' levels deeper than 0.1 eV were 0.4 eV from measured ones on average, and anion vacancies' 0.6 eV; formation energies were 0.5 eV off for Schottky and Frenkel pairs, nearly all in halides, and a like calculation of neutral oxygen vacancies was 0.8 eV off."}, "notes": ["Charges from +2 to 0 were calculated, in a supercell of 50 atoms whose images lie 10.7 Å apart. There, at one mean-value k-point, away from Γ, VASP relaxed eight defect structures with PBEsol, and then, with r²SCAN+rVV10, the best at each charge that the defect held. A relaxation stops, often at its first step in the second functional, once it is predicted to gain under 4 meV more in the first or 8 meV in the second, and that gain is counted. One that runs out of steps may have up to 50 meV left. The size correction (after Kumagai and Oba) uses a static permittivity of 13 to 53 by axis.", "Only the nearest neighbours are listed, so longer bonds may be left out.", "The remaining notes are on the crystal's structure and ground state.", "The ground state's two gaps alone don't show whether spin–orbit coupling has inverted the bands.", "Without spin–orbit coupling, the gap in r²SCAN+rVV10 of a compound of Pb, Bi or Po can be far wider than the real one, as it is in PbTe and Bi₂Te₃.", "With spin–orbit coupling a gap in r²SCAN+rVV10 is usually too narrow, unless the bands are inverted, so it needn't be nearer the real one than the gap without."], "caution": "Some of these results are doubtful; see the notes after them.", "structure": {"cell": {"a": 4.046, "c": 28.743}, "sites": [["Bi", "3a", 0, 0, 0], ["In", "3a", 0, 0, 0.2021], ["Se", "3a", 0, 0, 0.3886], ["Se", "3a", 0, 0, 0.5968], ["Se", "3a", 0, 0, 0.8232]], "relaxed_in": "r²SCAN+rVV10", "starting_structure": "a calculated one from the Materials Project"}, "values": {"host_band_gap_eV": 1.22, "stable_charges": [0], "further_charges_may_be_stable": true, "transition_levels": [], "formation_energy_with_fermi_level_at_valence_band_top_eV": {"0": 0.09}, "formation_energy_with_fermi_level_in_mid_gap_eV": 0.09, "growth_for_these_energies": {"favours_the_defect": "most", "chemical_potentials_from_elements_at_0_K_eV": {"Bi": -1.1, "In": -1.69}, "in_equilibrium_with": ["solid Bi₂Se₃ from the Materials Project"]}}, "ground_state": {"method": "r²SCAN+rVV10", "program": "our DFT code", "energy_above_hull_meV_per_atom": 4, "magnetic_order": "none"}, "notes_on_the_results": {"notes": ["Aligned by the mean electrostatic potential, HSE06's valence-band top lies 0.16 eV below r²SCAN+rVV10's, and its conduction-band bottom 0.03 eV above r²SCAN+rVV10's, whose gap is 1.03 eV with the supercell's settings. These values leave out spin–orbit coupling, which narrows the ground state's gap by 0.51 eV. Unless it is said below, a deep level stays put while those edges move, so its depth changes by that edge's shift.", "The defect is neutral at every Fermi level, with no level in the gap.", "At a charge of 0, it has 6 Se at 2.79 to 3.06 Å, where In had 6 Se at 2.68 to 2.93 Å.", "These energies put the crystal 4 meV per atom above its competing phases of other formulas, which is within the functional's error, so it is taken as level with them, which narrows the chemical potentials' range or fixes them.", "No run was made at a negative charge, since the search stops where PBEsol shows no level of the defect's own for more electrons, so such a state isn't ruled out."]}, "run_times": {"this_property": ["Our DFT code, r²SCAN single point, 2 runs (5 atoms): 8 s (100 k-points) and 16 s (392 k-points) on 4 vCPUs (AMD EPYC).", "Our DFT code, r²SCAN single point with band energies, 3 runs (5 atoms): from 7 s (144 k-points, bands at 4 k-points) to 13 s (100 k-points, bands at 33 k-points) on 4 vCPUs (AMD EPYC), summing to 32 s.", "Our DFT code, HSE06 single point with band energies (5 atoms, 121 k-points, bands at 7 k-points): 2.3 min on 16 vCPUs (AMD EPYC).", "Our DFT code, r²SCAN DFPT Γ-point phonons, permittivity and Born charges with their ground state (5 atoms, 200 k-points, further k-points of its own for the field's response): 36 s on 16 vCPUs (AMD EPYC).", "pydefect, finite-size charge corrections, 3 runs: 2 s each on 4 vCPUs (AMD EPYC), summing to 6 s.", "Its runs, timed or not, include those on the perfect crystal, and any on an element, but not those behind its hull of competing phases."]}}